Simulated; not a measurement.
{"formula": "SrBe(OH)4", "space_group": "I4_1/acd", "property": "refractive index and optical absorption", "method": {"name": "r²SCAN by independent particles, moved to HSE06's gap, without excitons, local fields, phonons or spin–orbit coupling", "program": "dft", "known_error": "In our tests on 54 crystals with direct gaps over 1.2 eV, it missed the refractive index measured below the gap by 3% on average, while Abbe numbers were about a quarter too high, and absorption near the edge was often only half the measured."}, "notes": ["The onsets share the error of HSE06's gap. In our tests on 19 crystals other than halides to which it gave over 6 eV, HSE06 missed the measured gap, mostly an edge of absorption, by 0.65 eV on average, and was usually too narrow.", "The remaining notes are on the crystal's structure and ground state.", "The gap in r²SCAN is typically 20 to 30% too narrow, by our tests."], "values": {"refractive_index_at_long_wavelengths": 1.55, "electronic_permittivity": 2.41, "refractive_index_at_589_nm": 1.56, "refractive_index_at_589_nm_by_polarisation": {"across c": 1.57, "along c": 1.55}, "birefringence_at_long_wavelengths": 0.017, "birefringence_at_589_nm": 0.016, "abbe_number": 70, "onset_of_direct_absorption_at_1_per_μm_eV": 6.23, "onset_above_band_gap_eV": 0.05, "onset_of_direct_absorption_at_10_per_μm_eV": 7.33, "direct_absorption_at_589_nm_per_μm": 0, "efficiency_of_an_ideal_solar_cell_0.5_μm_thick_by_direct_absorption_percent": 0.0}, "structure": {"origin_choice": 2, "cell": {"a": 9.492, "c": 17.11}, "sites": [["Sr", "8a", 0, 0.25, 0.375], ["Sr", "8b", 0, 0.25, 0.125], ["Be", "16e", 0.0353, 0, 0.25], ["O", "32g", 0.0636, 0.0031, 0.8285], ["O", "32g", 0.1053, 0.1227, 0.0053], ["H", "32g", 0.1005, 0.0294, 0.984], ["H", "32g", 0.1633, 0.0111, 0.8196]], "relaxed_in": "r²SCAN", "starting_structure": "a measured one from the Crystallography Open Database"}, "ground_state": {"method": "r²SCAN", "program": "dft", "energy_above_hull_meV_per_atom": 0, "magnetic_order": "none"}, "notes_on_the_results": {"notes": ["Every transition is moved up by 1.18 eV, which makes the least direct gap 6.18 eV, as in HSE06. That is also its band gap.", "The transition across r²SCAN's least direct gap, at Γ, is allowed: its Kane energy 2|p|²/m is 1.70 eV, as a mean over polarisations (0.00 across c and 5.1 along c). Another strong transition lies only 0.14 eV higher, and isn't counted.", "Some polarisation reaches 1 per μm at 6.18 eV, and at 6.33 eV all of them do, a spread of 0.15 eV. By axis, it is first reached at 6.33 eV across c and 6.18 eV along c.", "Up to 13 eV, the mean ε₂, smoothed by 0.1 eV, has a peak of 2.5 at 11.5 eV."]}, "run_times": {"this_property": ["HSE06 single point with band energies (80 atoms, 2×2×2 k-mesh, bands at 1 k-point): 23 s on 16 vCPUs (AMD EPYC).", "r²SCAN single point with independent-particle optics (80 atoms, 3×3×3 k-mesh, 389 bands, k·p interpolation between the k-points): 66 s on 16 vCPUs (AMD EPYC).", "r²SCAN single point with independent-particle optics (80 atoms, 3×3×3 k-mesh, 1 k-point for the optics, 168 empty bands): 28 s on 16 vCPUs (AMD EPYC).", "Together these used 31 vCPU-minutes."]}}